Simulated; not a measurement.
{"formula": "Np3Rh4P4", "space_group": "Immm", "property": "Bader charges", "method": {"name": "r²SCAN, with Bader's analysis of the density", "program": "our DFT code", "known_error": "In our tests on over 100 crystals, our DFT code's and VASP's mean charges of an element differed by 0.01 e in the median, and by about 0.3 e at most, in perchlorates, where our DFT code's match a calculation with all the electrons."}, "notes": ["Sites are numbered by element in the order of the structure's list, and are given only where an element's atoms differ by 0.05 e or more.", "A Bader charge is not an oxidation state: in a salt it's usually smaller, and in an alloy it also counts how the atoms share the space.", "Our own script averages the atoms' charges, and gives any maximum of the density on a bond between two like atoms of a non-metal or metalloid to those atoms.", "Electrons between the atoms, as in an electride, count as an atom's unless the density has a maximum there.", "The values leave out spin–orbit coupling.", "The remaining notes are on the crystal's structure and ground state.", "A partly filled 5f shell has several states in r²SCAN, and a calculation can end in one that is up to 0.1 eV per atom above the lowest, with another gap and another ranking of the magnetic orders. In our tests, r²SCAN's volumes for metals with moments on uranium, plutonium or americium ran from 6% too small to 15% too large.", "The ground state's moments on neptunium are the spins alone, without the orbital moments that spin–orbit coupling brings. The real moments on neptunium, and their order, may be quite different, and in many such metals they vanish.", "DFT can miss strong correlation in the 5f bands of neptunium, so the real states at the Fermi level may be quite different.", "r²SCAN can give a metal moments that are too large, or that the real one lacks, and can choose the wrong order."], "caution": "The crystal's structure or ground state is in some doubt; see the notes after the results.", "structure": {"cell": {"a": 3.953, "b": 7.051, "c": 13.335}, "sites": [["Np", "2a", 0, 0, 0], ["Np", "4j", 0.5, 0, 0.382], ["Rh", "8l", 0, 0.3013, 0.3211], ["P", "4h", 0, 0.2225, 0.5], ["P", "4i", 0, 0, 0.2168]], "relaxed_in": "r²SCAN", "starting_structure": "a calculated one from the Open Quantum Materials Database"}, "values": {"mean_charges_e": {"Np": 1.49, "Rh": -0.34, "P": -0.78}, "charges_of_unlike_sites_e": {"Np1": 1.56, "Np2": 1.46, "P1": -1.07, "P2": -0.49}, "mean_basin_volumes_Å3": {"Np": 18.6, "Rh": 16.0, "P": 16.5}}, "ground_state": {"method": "r²SCAN", "program": "our DFT code", "energy_above_hull_meV_per_atom": 37, "magnetic_order": "ferrimagnetic"}, "notes_on_the_results": {"notes": ["The remaining notes are on the crystal's structure and ground state.", "A distortion to a lower symmetry strains the crystal by up to 1.0% and shifts atoms by up to 0.05 Å, which is averaged out in the structure that is given."]}, "run_times": {"this_property": ["Our DFT code, r²SCAN single point with Bader charges (22 atoms, 240 k-points, spin-polarised): 8.2 min on 16 vCPUs (Intel Xeon)."]}}